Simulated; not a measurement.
{"formula": "FeNbTe5", "space_group": "P2_1/m", "property": "band gap", "method": {"name": "HSE06, without phonons or spin–orbit coupling", "program": "dft", "known_error": "In our tests HSE06 left no gap in two magnets that are measured to have one of about 1 eV or more."}, "notes": ["The calculation keeps the crystal's symmetry, so it could miss a gap that needs orbitals or charges to order, or atoms to pair.", "The remaining notes are on the crystal's structure and ground state.", "r²SCAN+rVV10 can give a metal moments that are too large, or that the real one lacks, and can choose the wrong order."], "caution": "The crystal's structure or ground state is in some doubt; see the notes after the results.", "values": {"band_gap_eV": 0.0}, "structure": {"cell": {"a": 9.921, "b": 3.718, "c": 11.208, "beta": 112.75}, "sites": [["Fe", "2e", 0.0483, 0.25, 0.4014], ["Nb", "2e", 0.7726, 0.25, 0.8738], ["Te", "2e", 0.0126, 0.25, 0.1331], ["Te", "2e", 0.1571, 0.25, 0.6562], ["Te", "2e", 0.3307, 0.25, 0.9859], ["Te", "2e", 0.4535, 0.25, 0.2577], ["Te", "2e", 0.7469, 0.25, 0.6016]], "relaxed_in": "r²SCAN+rVV10", "starting_structure": "a guess, made by putting other elements into a structure that a learned potential had relaxed, and scaling its cell"}, "ground_state": {"method": "r²SCAN+rVV10", "program": "dft", "energy_above_hull_meV_per_atom": 37, "band_gap_eV": 0.0, "band_gap_with_spin_orbit_eV": 0.0, "magnetic_order": "antiferromagnetic"}, "notes_on_the_results": {"notes": ["The remaining notes are on the crystal's structure and ground state.", "A non-collinear magnetic order, of which none was calculated, is likely to be lower.", "In its magnetic order, a distortion strains the crystal by up to 0.6% and shifts atoms by up to 0.08 Å, which is averaged out in the structure that is given."]}, "run_times": {"this_property": ["HSE06 single point with band energies, 2 runs (28 atoms, 12 k-points, bands at 11 k-points, spin-polarised): 1.9 to 5.5 min each on 32 vCPUs.", "PBEsol+U single point (28 atoms, 8 k-points, spin-polarised): 41 s on 4 vCPUs (Intel Xeon).", "PBEsol+U search for the lowest filling of the orbitals, with its SCF unconverged (28 atoms, 8 k-points, spin-polarised, light settings): 9.1 min on 4 vCPUs (Intel Xeon).", "Together these used 4.6 vCPU-hours."]}}